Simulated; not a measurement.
{"formula": "YbHgSn", "space_group": "P6_3mc", "property": "vacancy", "of": {"defect": "Sn vacancy", "charge": 0}, "method": {"name": "r²SCAN supercell, relaxed in a fixed cell", "program": "dft", "known_error": "In 25 pure metals the vacancy's energy was 0.3 eV from the measured one on average and up to 1.1 eV off; no alloy or metallic compound was checked, and of magnetic compounds only two oxides, whose O vacancies were 0.3 and 0.9 eV too high."}, "notes": ["It is in a supercell of 48 atoms that repeats every 9.7 Å.", "Without a U, a semilocal functional misjudges the 4f shell of Yb. So a vacancy that changes the number of 4f electrons may be 1 eV or more off, and in an oxide one that adds to them is probably too cheap.", "In the compound the chemical potential of Sn is at most its element's, and wherever it is lower, the vacancy costs less by as much.", "The values leave out spin–orbit coupling.", "The remaining notes are on the crystal's structure and ground state.", "r²SCAN binds trivalent Yb too weakly, by about 0.6 eV for each Yb atom beyond its usual error, and divalent YbCl₂ by 0.4, in our tests against measurement. It also puts Yb's filled 4f levels too high, which narrows the gap of a compound of divalent Yb or closes it."], "caution": "Some of these results are doubtful; see the notes after them.", "structure": {"cell": {"a": 4.826, "c": 7.649}, "sites": [["Yb", "2a", 0, 0, 0], ["Hg", "2b", "1/3", "2/3", 0.1843], ["Sn", "2b", "1/3", "2/3", 0.7825]], "relaxed_in": "r²SCAN", "starting_structure": "a calculated one from the Materials Project"}, "values": {"formation_energy_with_its_atom_put_in_its_element_eV": 1.02, "the_same_with_no_atom_moved_eV": 1.77, "element_as": "grey Sn (space group Fd-3m)", "change_of_net_moment_muB": 0.0}, "ground_state": {"method": "r²SCAN", "program": "dft", "energy_above_hull_meV_per_atom": 0, "magnetic_order": "none"}, "notes_on_the_results": {"notes": ["Relaxing moves the nearest atoms: 4 Hg by 0.04 to 0.54 Å inwards; 3 Yb by 0.15 Å inwards. The distances that shorten by 0.4 Å or more, to under 3.6 Å, are 6 Hg–Yb from 3.69 to 3.22 Å.", "A learned potential (PET-OMat) finds the crystal itself ready to distort, which may be its own error, so DFT started from the undistorted crystal. Other minima weren't looked for, and one may be lower.", "The remaining notes are on the crystal's structure and ground state.", "Learned potentials relaxed some other structures of this formula and put them higher, and DFT didn't calculate them, so one may still be lower.", "Spin–orbit coupling takes the ground state's density of states at the Fermi level from 0.23 to 0.44 per eV per atom."]}, "run_times": {"this_property": ["The learned potential PET-OMat, relaxations of a supercell with a vacancy (47 atoms, 1 defect position): 77 s on 16 vCPUs (Intel Xeon).", "r²SCAN relaxation in a fixed cell, 2 runs (18 k-points): 59 s (48 atoms, 5 steps) and 2.4 min (47 atoms, 7 steps) on 16 vCPUs.", "r²SCAN single point, 4 runs (47 atoms): from 36 s (18 k-points) to 1.9 min (144 k-points) on 16 vCPUs (AMD EPYC), summing to 5.3 min.", "r²SCAN single point, 2 runs (6 atoms): 9 s (144 k-points) and 22 s (1,152 k-points) on 4 vCPUs (AMD EPYC).", "Together these used 2.7 vCPU-hours.", "Its runs, timed or not, include those on the perfect crystal, but not any shared ones behind its element's energy."]}}